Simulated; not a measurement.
{"formula": "Be3Mn4Si3O12Se", "space_group": "P-43n", "property": "infrared spectrum", "method": {"name": "r²SCAN+U (U = 1.7 eV on Mn), from the harmonic vibrations at Γ and the Born charges, with those charges from Berry phases, and with the electronic permittivity in HSE06", "program": "dft", "known_error": "In our tests of r²SCAN on 200 measured infrared and Raman lines of 41 crystals, half of the frequencies were within 1.6% and nine in ten within 7%, soft ones worst, but no intensity was compared with a measurement; none of those tests was on a magnet."}, "notes": ["In our tests HSE06's electronic permittivity was 5% below the measured one in MnO, and 7 to 25% below PBEsol+U's in four oxides.", "By symmetry, the optical modes are 4A1 + 10E, seen in Raman spectra alone; 18T2, seen in both Raman and infrared spectra; and 6A2 + 17T1, seen in neither.", "Only a few kinds of bond are examined in naming a mode's motion, so it may also stretch others.", "The magnetic order has less symmetry than the atoms, and the modes are averaged over its domains, so any splitting that it causes is left out.", "The lines are at their harmonic, transverse frequencies. Stability away from Γ wasn't calculated. Intensities are areas, averaged over directions and for a mole of the formula as it's written. A relative one has the largest as 100, and is null where symmetry forbids the line. Only the main shares of the kinetic energy are given.", "The remaining notes are on the crystal's structure and ground state.", "In our tests on oxides, the gap in r²SCAN with a U missed measured ones by 0.5 eV on average, and was about as often too wide as too narrow.", "r²SCAN+U can choose the wrong magnetic order, or give one to a crystal that really has none."], "structure": {"cell": {"a": 8.351}, "sites": [["Be", "6c", 0.25, 0.5, 0], ["Mn", "8e", 0.1774, 0.1774, 0.1774], ["Si", "6d", 0.25, 0, 0.5], ["O", "24i", 0.0793, 0.3578, 0.6425], ["Se", "2a", 0, 0, 0]], "relaxed_in": "r²SCAN+U (U = 1.7 eV on Mn)", "starting_structure": "a calculated one from the Materials Project"}, "values": {"infrared_active_lines": 18, "strongest_line_cm-1": 912, "its_intensity_km_per_mol": 4378, "total_intensity_km_per_mol": 16104, "highest_polar_longitudinal_frequency_cm-1": 1021, "lines": [{"frequency_cm-1": 76, "symmetry": "T1", "relative_intensity": null, "raman_active": false, "kinetic_energy": "Se 48%, Mn 46%"}, {"frequency_cm-1": 109, "symmetry": "T2", "relative_intensity": 0, "raman_active": true, "kinetic_energy": "Mn 47%, Se 40%"}, {"frequency_cm-1": 114, "symmetry": "T1", "relative_intensity": null, "raman_active": false, "kinetic_energy": "Mn 61%, O 26%"}, {"frequency_cm-1": 126, "symmetry": "T1", "relative_intensity": null, "raman_active": false, "kinetic_energy": "Mn 65%, O 28%"}, {"frequency_cm-1": 139, "symmetry": "T2", "relative_intensity": 7, "raman_active": true, "kinetic_energy": "O 59%, Mn 20%, Si 18%"}, {"frequency_cm-1": 151, "symmetry": "T2", "relative_intensity": 3, "raman_active": true, "kinetic_energy": "O 44%, Mn 42%"}, {"frequency_cm-1": 158, "symmetry": "T2", "relative_intensity": 0, "raman_active": true, "kinetic_energy": "O 45%, Mn 41%"}, {"frequency_cm-1": 160, "symmetry": "E", "relative_intensity": null, "raman_active": true, "kinetic_energy": "Mn 54%, O 34%"}, {"frequency_cm-1": 179, "symmetry": "E", "relative_intensity": null, "raman_active": true, "kinetic_energy": "Mn 96%"}, {"frequency_cm-1": 186, "symmetry": "A1", "relative_intensity": null, "raman_active": true, "kinetic_energy": "Mn 87%"}, {"frequency_cm-1": 205, "symmetry": "T1", "relative_intensity": null, "raman_active": false, "kinetic_energy": "Mn 45%, Se 35%, O 19%"}, {"frequency_cm-1": 207, "symmetry": "T2", "relative_intensity": 3, "raman_active": true, "kinetic_energy": "Mn 55%, Se 40%"}, {"frequency_cm-1": 212, "symmetry": "T1", "relative_intensity": null, "raman_active": false, "kinetic_energy": "O 67%, Mn 16%"}, {"frequency_cm-1": 212, "symmetry": "A2", "relative_intensity": null, "raman_active": false, "kinetic_energy": "Mn 86%"}, {"frequency_cm-1": 216, "symmetry": "T1", "relative_intensity": null, "raman_active": false, "kinetic_energy": "O 70%, Mn 18%"}, {"frequency_cm-1": 243, "symmetry": "T2", "relative_intensity": 12, "raman_active": true, "kinetic_energy": "O 65%, Mn 25%"}, {"frequency_cm-1": 249, "symmetry": "E", "relative_intensity": null, "raman_active": true, "kinetic_energy": "O 48%, Mn 36%, Si 15%"}, {"frequency_cm-1": 250, "symmetry": "A2", "relative_intensity": null, "raman_active": false, "kinetic_energy": "Si 42%, O 39%"}, {"frequency_cm-1": 273, "symmetry": "T1", "relative_intensity": null, "raman_active": false, "kinetic_energy": "O 93%"}, {"frequency_cm-1": 306, "symmetry": "A1", "relative_intensity": null, "raman_active": true, "kinetic_energy": "O 90%"}, {"frequency_cm-1": 308, "symmetry": "E", "relative_intensity": null, "raman_active": true, "kinetic_energy": "O 88%"}, {"frequency_cm-1": 333, "symmetry": "T2", "relative_intensity": 1, "raman_active": true, "kinetic_energy": "O 45%, Si 31%"}, {"frequency_cm-1": 339, "symmetry": "T1", "relative_intensity": null, "raman_active": false, "kinetic_energy": "O 53%, Si 27%, Mn 16%"}, {"frequency_cm-1": 359, "symmetry": "T2", "relative_intensity": 0, "raman_active": true, "kinetic_energy": "O 74%"}, {"frequency_cm-1": 365, "symmetry": "T1", "relative_intensity": null, "raman_active": false, "kinetic_energy": "O 58%, Si 21%"}, {"frequency_cm-1": 385, "symmetry": "A2", "relative_intensity": null, "raman_active": false, "kinetic_energy": "O 83%"}, {"frequency_cm-1": 420, "symmetry": "T2", "relative_intensity": 3, "raman_active": true, "kinetic_energy": "O 66%, Si 26%"}, {"frequency_cm-1": 442, "symmetry": "E", "relative_intensity": null, "raman_active": true, "kinetic_energy": "O 67%, Si 25%"}, {"frequency_cm-1": 450, "symmetry": "T1", "relative_intensity": null, "raman_active": false, "kinetic_energy": "O 77%"}, {"frequency_cm-1": 511, "symmetry": "T1", "relative_intensity": null, "raman_active": false, "kinetic_energy": "O 62%, Be 21%"}, {"frequency_cm-1": 511, "symmetry": "T2", "relative_intensity": 27, "raman_active": true, "kinetic_energy": "O 69%, Be 19%"}, {"frequency_cm-1": 525, "symmetry": "T2", "relative_intensity": 41, "raman_active": true, "kinetic_energy": "O 71%"}, {"frequency_cm-1": 532, "symmetry": "E", "relative_intensity": null, "raman_active": true, "kinetic_energy": "O 92%"}, {"frequency_cm-1": 559, "symmetry": "T2", "relative_intensity": 0, "raman_active": true, "kinetic_energy": "O 73%"}, {"frequency_cm-1": 570, "symmetry": "A1", "relative_intensity": null, "raman_active": true, "kinetic_energy": "O 97%"}, {"frequency_cm-1": 599, "symmetry": "E", "relative_intensity": null, "raman_active": true, "kinetic_energy": "O 94%"}, {"frequency_cm-1": 603, "symmetry": "T1", "relative_intensity": null, "raman_active": false, "kinetic_energy": "O 73%, Si 18%"}, {"frequency_cm-1": 613, "symmetry": "A2", "relative_intensity": null, "raman_active": false, "kinetic_energy": "O 92%"}, {"frequency_cm-1": 676, "symmetry": "E", "relative_intensity": null, "raman_active": true, "kinetic_energy": "Be 64%, O 29%"}, {"frequency_cm-1": 713, "symmetry": "T2", "relative_intensity": 55, "raman_active": true, "kinetic_energy": "Be 79%", "motion": "stretches Be–O"}, {"frequency_cm-1": 728, "symmetry": "T1", "relative_intensity": null, "raman_active": false, "kinetic_energy": "Be 54%, O 42%"}, {"frequency_cm-1": 746, "symmetry": "A2", "relative_intensity": null, "raman_active": false, "kinetic_energy": "Be 76%, O 20%", "motion": "stretches Be–O"}, {"frequency_cm-1": 748, "symmetry": "T2", "relative_intensity": 21, "raman_active": true, "kinetic_energy": "Be 72%, O 21%", "motion": "stretches Be–O"}, {"frequency_cm-1": 766, "symmetry": "T1", "relative_intensity": null, "raman_active": false, "kinetic_energy": "Be 68%, O 27%", "motion": "stretches Be–O"}, {"frequency_cm-1": 776, "symmetry": "T2", "relative_intensity": 24, "raman_active": true, "kinetic_energy": "Be 67%, O 28%", "motion": "stretches Be–O"}, {"frequency_cm-1": 901, "symmetry": "A1", "relative_intensity": null, "raman_active": true, "kinetic_energy": "O 100%", "motion": "stretches Si–O"}, {"frequency_cm-1": 912, "symmetry": "T2", "relative_intensity": 100, "raman_active": true, "kinetic_energy": "O 65%, Si 35%", "motion": "stretches Si–O"}, {"frequency_cm-1": 916, "symmetry": "A2", "relative_intensity": null, "raman_active": false, "kinetic_energy": "O 57%, Si 42%", "motion": "stretches Si–O"}, {"frequency_cm-1": 923, "symmetry": "T1", "relative_intensity": null, "raman_active": false, "kinetic_energy": "O 72%, Si 19%", "motion": "stretches Si–O"}, {"frequency_cm-1": 924, "symmetry": "T2", "relative_intensity": 45, "raman_active": true, "kinetic_energy": "O 60%, Si 40%", "motion": "stretches Si–O"}, {"frequency_cm-1": 939, "symmetry": "E", "relative_intensity": null, "raman_active": true, "kinetic_energy": "O 80%, Be 19%", "motion": "stretches Be–O and Si–O"}, {"frequency_cm-1": 946, "symmetry": "T2", "relative_intensity": 25, "raman_active": true, "kinetic_energy": "O 59%, Si 41%", "motion": "stretches Si–O"}, {"frequency_cm-1": 958, "symmetry": "T1", "relative_intensity": null, "raman_active": false, "kinetic_energy": "O 67%, Si 20%", "motion": "stretches Si–O"}, {"frequency_cm-1": 982, "symmetry": "E", "relative_intensity": null, "raman_active": true, "kinetic_energy": "O 64%, Si 35%", "motion": "stretches Si–O"}, {"frequency_cm-1": 1018, "symmetry": "T1", "relative_intensity": null, "raman_active": false, "kinetic_energy": "O 61%, Si 37%", "motion": "stretches Si–O"}]}, "ground_state": {"method": "r²SCAN+U", "program": "dft", "energy_above_hull_meV_per_atom": 0, "magnetic_order": "antiferromagnetic"}, "notes_on_the_results": {"notes": ["The Born charges, as means over directions and each element's atoms, are 1.96 for Be, 2.15 for Mn, 3.14 for Si, −1.87 for O and −1.40 for Se. A line's dipole needn't follow from the mean Born charges, since their principal values run from −2.39 to −1.22 for O. A flat surface's strongest phonon polariton, at which the permittivity is −1, lies at 994 cm⁻¹."]}, "run_times": {"this_property": ["r²SCAN+U finite-difference Γ-point phonons with their ground state (46 atoms, 3×3×3 k-mesh, spin-polarised): 16 min on 16 vCPUs (AMD EPYC).", "r²SCAN+U single point with Berry-phase polarisation, 37 runs (46 atoms, 3×3×3 k-mesh, spin-polarised): 18 to 63 s each on 16 vCPUs, summing to 20 min.", "HSE06 single point (46 atoms, 4 k-points, spin-polarised): 31 s on 16 vCPUs (AMD EPYC).", "HSE06 DFPT permittivity and Born charges with their ground state (46 atoms, 4 k-points, further k-points of its own for the field's response, spin-polarised): 14 min on 32 vCPUs (Intel Xeon).", "Together these used 17 vCPU-hours."]}}